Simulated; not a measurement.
{"formula": "Ce2Br5", "space_group": "P2_1/m", "property": "relaxed structure and formation energy", "method": {"name": "r²SCAN+U (U = 1 eV on Ce)", "program": "dft", "known_error": "On oxides and halides of Ce and uranium in our tests, it missed measured formation enthalpies by 0.04 eV per atom on average."}, "notes": ["A learned potential took the relaxation's first steps, and DFT finished it. No distortion of lower symmetry was looked for, except any that an order of spins or orbitals brings, so the crystal may be unstable against one.", "The hull is built from a list of measured and predicted phases of these elements, in the same method. Most of those were relaxed by a learned potential and then loosely by DFT, which in a few left the potential's cell as it was.", "The energies of the metals with a U, and of O₂, F₂ and Cl₂, each have a shift that is fitted to measured formation enthalpies.", "A label such as Ce1 counts that element's sites, in the structure's order.", "The formation energy is relative to Ce's fitted energy and solid Br₂.", "Our list of phases has no other structure of this formula, so none was compared.", "In our tests on UO₂, CeO₂ and CeF₃, the gap in r²SCAN+U was about 1 to 3 eV too narrow (against the measured gaps in Chen and Kaltsoyannis, J. Phys. Chem. C 126, 11426, 2022; Lukens et al., Chemical Science, 2023; and Itoh et al., Journal of Luminescence, 2009).", "r²SCAN+U can choose the wrong magnetic order, or give one to a crystal that really has none."], "caution": "Some of these results are doubtful; see the notes after them.", "values": {"formation_energy_eV_per_atom": -2.192, "energy_above_hull_meV_per_atom": 0, "band_gap_eV": 0.27, "gap_is_direct": true, "least_direct_gap_eV": 0.27, "density_g_per_cm3": 4.91, "volume_Å3_per_atom": 32.84, "magnetic_order": "ferromagnetic", "kind_of_order_is_decided_in_this_method": false, "net_moment_μB_per_formula_unit": 3.0, "dimensions_of_bonding": 3, "is_polar": false, "nearest_neighbours_Å": {"Ce–Br": 3.0}, "neighbours": {"Ce1": "8 Br at 3.04 to 3.50 Å", "Ce2": "7 Br at 3.00 to 3.12 Å", "Br1, Br2 and Br3": "3 Ce at 3.04 to 3.18 Å", "Br4": "3 Ce (2 at 3.00 and 1 at 3.50 Å, the nearest two 91° apart)", "Br5": "3 Ce (1 at 3.04 and 2 at 3.06 Å)"}, "lowest_mixture_of_other_formulas": [{"formula": "CeBr3", "space_group": "P6_3/m", "share_of_atoms": 0.571, "formation_energy_eV_per_atom": -2.246, "structure_is_from": "the Materials Project"}, {"formula": "CeBr2", "space_group": "P6_3/mmc", "share_of_atoms": 0.429, "formation_energy_eV_per_atom": -2.057, "structure_is_by_analogy": true}], "energy_above_that_mixture_meV_per_atom": -27}, "structure": {"cell": {"a": 7.922, "b": 4.257, "c": 13.634, "beta": 90.73}, "sites": [["Ce", "2e", 0.0672, 0.25, 0.3388], ["Ce", "2e", 0.5719, 0.25, 0.8435], ["Br", "2e", 0.1524, 0.25, 0.5676], ["Br", "2e", 0.3091, 0.25, 0.0124], ["Br", "2e", 0.6572, 0.25, 0.6258], ["Br", "2e", 0.6661, 0.25, 0.2274], ["Br", "2e", 0.9535, 0.25, 0.8225]], "relaxed_in": "r²SCAN+U (U = 1 eV on Ce)", "before_relaxation": {"source": "a calculated one from the Materials Project", "space_group": "P2_1/m", "cell": {"a": 7.913, "b": 4.24, "c": 13.673, "beta": 90.95}, "sites": [["Ce", "2e", 0.0641, 0.25, 0.3398], ["Ce", "2e", 0.5702, 0.25, 0.8434], ["Br", "2e", 0.1549, 0.25, 0.5665], ["Br", "2e", 0.308, 0.25, 0.0127], ["Br", "2e", 0.6548, 0.25, 0.6278], ["Br", "2e", 0.6695, 0.25, 0.2275], ["Br", "2e", 0.9508, 0.25, 0.8227]]}}, "notes_on_the_results": {"notes": ["Through its 8 Br, Ce1 shares faces with 2 Ce, edges with 4 Ce, and corners with 2 Ce. Through its 7 Br, Ce2 shares edges with 6 Ce, and corners with 2 Ce.", "The strongest bonds, judged by their lengths, form a three-dimensional network, which would be layers without the Ce–Br bonds of 3.50 Å or more.", "The relaxed crystal is itself among the listed phases, one from the Materials Project, and the Materials Project or the COD lists a sample in its space group.", "The magnetic order is undecided, since the lowest states are too close to rank with confidence.", "An order of the f orbitals shifts atoms by up to 0.03 Å, which is averaged out in the structure that is given. Before that averaging, Ce1 has 8 Br at 3.02 to 3.50 Å.", "Occupations of the f shells' natural orbitals, out of 1 for each spin, with U = 1 eV on Ce: Ce1, majority 0.99, 0.22, 0.02, 0.01 × 3, 0.00 and minority 0.01 × 5, 0.00 × 2; Ce2, majority 0.99, 0.11, 0.04, 0.02, 0.01 × 3 and minority 0.02, 0.01 × 4, 0.00 × 2.", "The electrons with a U may settle in several states, and this is the lowest that a search found in this cell. The orbitals with a U have less symmetry than the starting structure, and the atoms were free to follow. The moment on Ce is the spin alone, without the orbital moment, which opposes the spin and is usually larger.", "The band gap is direct, at the zone-boundary point k = (0.5, 0, −0.5). Both edges of the gap belong to the majority spin. Here k is in the reciprocal axes of the conventional cell."]}, "run_times": {"relaxation_and_ground_state": ["r²SCAN+U single point, 13 runs (14 atoms): from 65 s (12 k-points, spin-polarised, light settings) to 7.0 min (24 k-points, spin-polarised, light settings) on 4 vCPUs (AMD EPYC), summing to 40 min.", "r²SCAN+U single point, 22 runs (spin-polarised): from 54 s (14 atoms, 24 k-points, light settings) to 12 min (28 atoms, 18 k-points, light settings) on 16 vCPUs (AMD EPYC), summing to 73 min.", "r²SCAN+U search for the lowest filling of the orbitals, 3 runs (14 atoms, 6 k-points, spin-polarised, light settings): 3.9 to 7.5 min each on 4 vCPUs (AMD EPYC), summing to 15 min.", "r²SCAN+U relaxation, with its SCF unconverged, 9 runs (spin-polarised): from 2.9 min (14 atoms, 48 k-points) to 7.5 min (28 atoms, 48 k-points) on 16 vCPUs (AMD EPYC), summing to 48 min.", "r²SCAN+U relaxation, 6 runs (spin-polarised): from 4.5 min (14 atoms, 48 k-points, 2 steps) to 59 min (28 atoms, 24 k-points, 6 steps) on 16 vCPUs (AMD EPYC), summing to 2.2 h.", "r²SCAN+U relaxation, 3 runs (28 atoms, 48 k-points, spin-polarised, 2 steps): 33 to 46 min each on 32 vCPUs (AMD EPYC), summing to 2.0 h.", "r²SCAN+U single point, stopped by an error (28 atoms, 18 k-points, spin-polarised, light settings): 15 min on 16 vCPUs (AMD EPYC).", "r²SCAN+U single point with band energies, 3 runs (14 atoms, 96 k-points, spin-polarised): from 2.5 min (bands at 17 k-points) to 3.6 min (bands at 108 k-points) on 16 vCPUs (AMD EPYC), summing to 9.7 min.", "Together these used 141 vCPU-hours."]}}